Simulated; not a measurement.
{"formula": "Ca2Pt4InGa3", "space_group": "P-4m2", "property": "optical response and colour of a metal", "method": {"name": "r²SCAN", "program": "dft", "known_error": "In our tests on 21 metals, its reflectance near 633 nm missed the measured one by 4 percentage points in the median, but by 19 to 28 in copper, TiN and AuAl₂, and in an earlier test by 38 in VN."}, "notes": ["The spectrum is that of independent particles, without local fields or spin–orbit coupling. The free electrons' damping isn't calculated, but taken as 0.1 eV. The transitions between bands are smeared by 0.1 eV, and their lifetimes, which would smooth peaks and dips, are left out.", "A reflectance is a flat surface's at normal incidence, and the colour is that of its mirror reflection in daylight. They and ε are means over polarisations. The film is free-standing and has that mean ε, and the sunlight is AM1.5G. The sphere is far smaller than the wavelength, and a value for a range is a mean over photon energy.", "The lowest plasmon is taken as the first energy at which ε₁ rises through zero with an ε₂ under 2, or under 5 if that zero is sharp. The strongest peak of energy loss can lie far higher. Over 8 eV ε₁ often grazes zero, so the plasmon can be many eV wide, and another zero could have counted. Its energy hasn't been tested against measurement."], "structure": {"cell": {"a": 4.17, "c": 11.109}, "sites": [["Ca", "2g", 0, 0.5, 0.2433], ["Pt", "1a", 0, 0, 0], ["Pt", "1b", 0.5, 0.5, 0], ["Pt", "2g", 0, 0.5, 0.6497], ["In", "1c", 0.5, 0.5, 0.5], ["Ga", "1d", 0, 0, 0.5], ["Ga", "2g", 0, 0.5, 0.8714]], "relaxed_in": "r²SCAN", "starting_structure": "a calculated one from the Alexandria database"}, "values": {"unscreened_plasma_energy_of_free_electrons_eV": 4.04, "least_unscreened_plasma_energy_over_polarisations_eV": 3.55, "polarisation_of_plasmon_and_onset": "across c", "lowest_plasmon_eV": 12.62, "interband_onset_eV": null, "reflectance_percent": {"450 nm": 52, "550 nm": 70, "633 nm": 69, "650 nm": 69}, "permittivity_at_633_nm": {"ε1": -13, "ε2": 18}, "interband_ε2": {"0.5 eV": 96, "0.75 eV": 59, "1 eV": 43, "1.25 eV": 31, "1.5 eV": 23, "2 eV": 17, "3 eV": 7.3, "5 eV": 6.6}, "plasmonic_quality_−ε1/ε2_at_633_nm": 0.71, "colour_CIELAB": {"L*": 86, "a*": -4, "b*": 14, "C*": 15}, "sunlight_absorbed_by_an_opaque_piece_percent": 34, "daylight_through_a_10_nm_film_percent": 32, "width_of_hyperbolic_range_eV": 0.0, "absorption_of_a_small_sphere_in_water_um2_per_um3": {"400 to 700 nm": 26, "700 to 1350 nm": 4.7}, "mean_interband_ε2_from_800_to_2500_nm": 46}, "ground_state": {"method": "r²SCAN", "program": "dft", "energy_above_hull_meV_per_atom": 20, "magnetic_order": "none"}, "notes_on_the_results": {"notes": ["The free electrons' plasma energy is 4.04 eV (4.3 across c and 3.5 along c). The plasmon is given for light polarised across c, where the crystal conducts best. That polarisation's ε₁ first rises through zero at 5.03 eV, but with an ε₂ of 5.2 that is too damped to count as a plasmon. The lowest zero that is sharp, or has little loss, is the plasmon at 12.62 eV.", "For light polarised across c, the ε₂ of the transitions between bands is already over 1 at 0.3 eV, the lowest energy that is looked at, so no onset is given. A clear window, in which it stays under 1 just above the plasmon, is looked for only where the plasmon lies under 5 eV.", "At 633 nm, by axis, ε is −10 + 19i across c and −18 + 16i along c. Depending on the polarisation, it reflects 65% across c and 76% along c, a contrast of 11 points.", "The absorption of a small sphere of it in water has no strong, clear peak between 0.5 and 5 eV, but rises to 64 μm² per μm³ by 5 eV. The sphere's plasmon needs ε₁ near −3.5 and a small ε₂.", "From 3.23 eV to 5.00 eV, ε₁ is negative for one polarisation and positive for another, and that is the widest of several such stretches. But to count as hyperbolic it has to be larger in size than ε₂ in both, and no such range is 0.05 eV wide. Within that stretch it comes nearest at 3.52 eV, where ε is −1.7 + 7.3i across c and 0.94 + 6.5i along c."]}, "run_times": {"this_property": ["r²SCAN single point with independent-particle optics (10 atoms, 324 k-points, 162-point k-mesh for the optics, 163 bands, k·p interpolation between the k-points): 3.0 min on 4 vCPUs (AMD EPYC)."]}}